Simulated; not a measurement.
{"formula": "BaCa2RhIn", "space_group": "P4/mmm", "property": "magnetic ground state among collinear orders", "method": {"name": "r²SCAN", "program": "dft", "known_error": "On metals with no moment on V to Ni or in an f shell in our tests, it told rightly whether a magnet has a net moment or is an antiferromagnet in 4 of 7, gave moments to 7 of 18 that have no magnetic order, and made weak magnets' moments several times too large. Its competing phases and elements may have used any of our builds. Put on one zero, their energies agreed within 0.13 meV per atom in nine of ten, but about one magnetic run in fifty ended in another state."}, "notes": ["The moments are spins alone, and a site's is that within a sphere whose radius is about 0.4 of its atom's shortest bond.", "The polarisation is averaged over about 0.1 eV.", "r²SCAN can give a metal moments that are too large, or that the real one lacks, and can choose the wrong order."], "caution": "Some of these results are doubtful; see the notes after them.", "structure": {"cell": {"a": 5.468, "c": 5.375}, "sites": [["Ba", "1a", 0, 0, 0], ["Ca", "2e", 0, 0.5, 0.5], ["Rh", "1d", 0.5, 0.5, 0.5], ["In", "1c", 0.5, 0.5, 0]], "relaxed_in": "r²SCAN", "starting_structure": "a calculated one from the Alexandria database"}, "values": {"magnetic_order": "ferromagnetic", "kind_of_order_is_decided_in_this_method": false, "net_moment_μB_per_formula_unit": 0.96, "magnetisation_T": 0.07, "site_moments_μB": {"Ba": 0.17, "Ca": 0.03, "Rh": 0.12}, "spin_polarisation_at_fermi_level_percent": 4, "list_of_orders": [{"order": "parallel spins", "energy_meV_per_magnetic_atom": 0}, {"order": "no moments", "energy_meV_per_magnetic_atom": 29}]}, "ground_state": {"method": "r²SCAN", "program": "dft", "energy_above_hull_meV_per_atom": 53}, "notes_on_the_results": {"notes": ["By their coarse meshes of k-points, the list's energies can be several meV off.", "The magnetic order is undecided, since a rougher run with opposed spins, which are slight within the atomic spheres, ended near or below parallel spins and wasn't followed up. The values are for the lowest of the other states.", "No state is clearly lower than this one, of those found from eight collinear starts. The list's distances and energies, per Rh, are from rougher runs with fewer k-points, on the structure relaxed from parallel spins. With the two compared states relaxed and with the full k-points, the best other state lies 27 meV per Rh higher. Most of the moment lies outside the spheres of the atoms that count as magnetic, so these energies aren't couplings between those atoms' spins. One rougher run, whose opposed spins are slight within the atomic spheres, ended 1.4 meV per Rh above parallel spins, and isn't counted among the other states. So parallel spins may lead by less or not at all."]}}